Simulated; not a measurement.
{"material": "A free film of polar orthorhombic (Pca2₁) HfO2 with (111) faces, 3 layers of cations thick, in a 1×2 cell, at its crystal's own lattice, with 1 × (O²⁻ added on the polarisation's positive face and O²⁻ taken off on its negative one) in the cell", "series": ["A free film of polar orthorhombic (Pca2₁) HfO2 with (111) faces, in a 1×2 cell, at its crystal's own lattice, with 1 × (O²⁻ added on the polarisation's positive face and O²⁻ taken off on its negative one) in the cell. What changes is the thickness.", "A free film of a compound in the phase polar orthorhombic (Pca2₁) with (111) faces, 3 layers of cations thick, in a 1×2 cell, at its crystal's own lattice, with 1 × (O²⁻ added on the polarisation's positive face and O²⁻ taken off on its negative one) in the cell. What changes is the compound."], "method": "Plane-wave PAW DFT in VASP 6.6.1, with static nuclei and a 600 eV cutoff, on a neutral periodic film of Hf24O48 with 14 Å of vacuum and a dipole correction. It was cut from the crystal's r²SCAN+rVV10 structure (indexed on a cell of 5.225, 5.015 and 5.038 Å at 90.0°, 90.0° and 90.0°), with a face of 7.108 × 14.484 Å at 60.8°. Energies are on a 1×1 k-mesh that is shifted off Γ. Levels are on a 2×1 one with Γ, which can miss a band's edge, and so are HSE06's energies, as differences from r²SCAN+rVV10's. One-shot HSE06 is HSE06's energy and levels on r²SCAN+rVV10's orbitals, without self-consistency. There is no vibrational energy, substrate or electrode. The learned potential PET-MAD, with an electrostatic term of ours, relaxed 738 arrangements of a face on 1 cut of the crystal, with the inside held, and then 28 whole films. It also relaxed 7 starts made from the forms that like films take at another thickness or strain, in a smaller cell or in a like compound. This film comes from such a start. With steps from PET-MAD, r²SCAN+rVV10 relaxed 8 structures, and this is the lowest that keeps the phase. The others ended +0.22, +0.33, +0.49, +0.54, +0.64, +0.73 and +0.79 eV from it. No larger cell was searched, and no other phase unless this film or a like one fell into it. Its cations were cut only as they can be in the face's smallest cell. Every atom was free, with no symmetry. The other functionals' values are single points on that structure and on its crystal's. By our own marks, a film keeps its phase if at most a twentieth of its middle layers' bonds break, as few are new, and as vectors they lie within 0.35 Å of the crystal's on average. A bond that moves by over 1.2 Å counts as broken.", "known_errors": ["We have no measured energy for this sort of ending.", "The crystals' ionisation energies in HSE06, one-shot or self-consistent, against 9 from photoemission on oxides and GaN: 7% off on average (our mark is 10%), and 3 are too large in size; the changes between them are 71% off (mark 50%), and 24 of 27 go the right way. This missed our marks.", "A search with twice the effort, from another seed, found a lower form, by over 0.02 J/m², in 3 of 34 films with an ending or moved ions that keep their phase. The largest gain was 0.09 J/m², or 8% of their mean surface energy.", "The records give the forms so found, but a film with no such start may have missed as much.", "In PBEsol, Quantum ESPRESSO's energies for each area differ from VASP's by 1.1% on average, in 82 of our bare films.", "On average over the 348 of our bare HfO2 films that had both, one-shot HSE06 differs from self-consistent HSE06 by 0.3% in the energy for each area, +0.05 eV (+0.6%) in the ionisation energy and +0.13 eV (+2.5%) in the gap.", "Another code, our DFT code, with its own PAW files, puts the polar, antipolar and tetragonal crystals' r²SCAN+rVV10 energies over the monoclinic's within 2.1 meV per cation of VASP's, and within 3.5%."], "thickness_at_the_crystal's_density_nm": 0.88, "r²SCAN+rVV10_phase": "Of the 106 bonds that its middle has as cut, it has broken 2, and it has made 1 new. As vectors they lie 0.29 Å from the crystal's. The coordination there is 6.5. So it keeps its phase.", "energies": {"about": "The film's energy over that of its crystal, for the area of its two faces, so it's their mean.", "surface_energy_J_per_m2": {"r²SCAN+rVV10": 1.656, "r²SCAN": 1.401, "PBEsol": 1.316, "LDA": 1.569, "one-shot HSE06": 1.267, "HSE06": 1.264, "spread_as_percent_of_the_main_value": 24}, "the_compound's_usual_phase": "monoclinic (P2₁/c)", "the_film's_energy_over_that_phase's_crystal_meV_per_cation": {"r²SCAN+rVV10": 818.6, "r²SCAN": 716.5, "PBEsol": 675.1, "LDA": 781.9, "one-shot HSE06": 664.1, "HSE06": 662.9}, "its_own_crystal's_part_of_that_meV_per_cation": {"r²SCAN+rVV10": 44.8, "r²SCAN": 61.7, "PBEsol": 60.0, "LDA": 48.6, "one-shot HSE06": 71.9, "HSE06": 72.4}, "energy_of_the_change_from_the_bare_film_eV": {"for": "each pair of charges", "r²SCAN+rVV10": -0.259, "r²SCAN": -0.292, "PBEsol": -0.327, "LDA": -0.212, "one-shot HSE06": -0.249, "HSE06": -0.237, "methods_agree_on_the_sign": "yes"}}, "r²SCAN+rVV10_stress": {"about": "The film's stress beyond its crystal's, as the mean of its two faces. It's positive where a face would shrink, and x is along the cell's first axis.", "surface_stress_N_per_m": {"xx": 4.18, "yy": 3.66, "xy": -0.71}}, "r²SCAN+rVV10_polarisation": {"the_crystal's_bound_charge_by_formal_charges": "1.82 e on each face of the cell (33 μC/cm²), positive on the bottom", "opposite_charge_of_the_moved_ions_e": 2, "cations'_mean_shift_against_the_anions_along_x_y_and_the_normal_A": {"in_the_crystal": [0.204, -0.114, -0.168], "in_the_film's_middle": [0.187, -0.129, -0.162]}, "about_that_shift": "The film's is the crystal's, plus the mean change in each middle cation's offset from the centre of the 8 anions that are its nearest in the unstrained crystal. ", "that_shift_in_the_middle_along_the_crystal's_as_percent_of_it": 97}, "levels_eV": {"the_top's_vacuum_over_the_bottom's": {"r²SCAN+rVV10": -0.18, "r²SCAN": -0.18, "PBEsol": -0.16, "LDA": -0.16, "HSE06": -0.22}, "about_the_edges": "Against the vacuum beside each face. The film's own edges are its last filled and first empty levels, wherever in the film they lie. The crystal's edges are those of the bulk, placed by the mean potential at the middle layers' cations, so they leave out surface states and confinement.", "the_film's_own_edges": {"r²SCAN+rVV10": {"top": {"ionisation_energy": 6.9, "electron_affinity": 2.33}, "bottom": {"ionisation_energy": 7.08, "electron_affinity": 2.51}, "gap": 4.57}, "one-shot HSE06": {"top": {"ionisation_energy": 7.64, "electron_affinity": 1.84}, "bottom": {"ionisation_energy": 7.83, "electron_affinity": 2.02}, "gap": 5.81}, "HSE06": {"top": {"ionisation_energy": 7.57, "electron_affinity": 1.91}, "bottom": {"ionisation_energy": 7.79, "electron_affinity": 2.12}, "gap": 5.67}}, "the_crystal's_edges": {"r²SCAN+rVV10": {"top": {"ionisation_energy": 7.26, "electron_affinity": 2.28}, "bottom": {"ionisation_energy": 7.44, "electron_affinity": 2.47}, "gap": 4.98}, "one-shot HSE06": {"top": {"ionisation_energy": 8.01, "electron_affinity": 1.78}, "bottom": {"ionisation_energy": 8.2, "electron_affinity": 1.96}, "gap": 6.23}, "HSE06": {"top": {"ionisation_energy": 7.96, "electron_affinity": 1.83}, "bottom": {"ionisation_energy": 8.18, "electron_affinity": 2.04}, "gap": 6.14}}, "change_in_the_crystal's_ionisation_energy_from_the_bare_film_as_the_faces'_mean": {"r²SCAN+rVV10": -0.07, "one-shot HSE06": -0.07, "HSE06": -0.06, "methods_agree_on_the_sign": "yes"}}, "r²SCAN+rVV10_structure": {"about": "Coordinations are Hoppe's effective ones, with their weighted bond lengths. An anion's charge is Bader's, with its hydrogens'. A face's anions are those down to 1.2 Å under its outer layer of cations.", "space_group_within_0.05_A": "P1", "its_cut_leaves_two_like_faces": false, "the_crystal": {"coordination": 6.8, "bond_A": 2.131, "bader_charge_e": 2.67, "anions": ["8 O on 3 cations at 2.10 Å, -1.32 e", "8 O on 4 cations at 2.17 Å, -1.34 e"]}, "layers_of_cations_from_the_top": {"coordination": [5.6, 6.5, 5.5], "bond_A": [2.102, 2.127, 2.098], "bader_charge_e": [2.63, 2.65, 2.62]}, "spacings_between_them_A": [2.924, 2.998], "their_changes_from_the_crystal's_percent": [-0.5, 2.0], "each_face's_anions_and_any_foreign_ones_inside": {"top": ["3 O on 2 cations at 2.00 Å, -1.27 e", "8 O on 3 cations at 2.14 Å, -1.33 e", "4 O on 4 cations at 2.17 Å, -1.34 e"], "bottom": ["4 O on 2 cations at 2.00 Å, -1.26 e", "7 O on 3 cations at 2.13 Å, -1.33 e", "3 O on 4 cations at 2.20 Å, -1.34 e"]}, "cell_A": [[7.108, 0.0, 0.0], [7.075, 12.638, 0.0], [0.0, 0.0, 22.3]], "fractional_positions": {"O": "0.5854 0.7991 0.6864; 0.0729 0.1586 0.6744; 0.5497 0.4211 0.6695; 0.1203 0.8466 0.6684; 0.6495 0.1089 0.6682; 0.1233 0.3439 0.6665; 0.1162 0.6119 0.6648; 0.5898 0.6015 0.6588; 0.4832 0.9976 0.6447; 0.9591 0.5176 0.6088; 0.0112 0.0146 0.6085; 0.4740 0.2745 0.6039; 0.8674 0.7993 0.6008; 0.4474 0.7675 0.5903; 0.8508 0.3001 0.5895; 0.2829 0.1486 0.5566; 0.2600 0.6527 0.5544; 0.3143 0.4600 0.5511; 0.7437 0.9912 0.5438; 0.7046 0.4929 0.5418; 0.3417 0.9443 0.5384; 0.7996 0.6714 0.5342; 0.8151 0.1656 0.5321; 0.1211 0.3446 0.5293; 0.1233 0.8456 0.5079; 0.6618 0.3470 0.4724; 0.6687 0.8482 0.4690; 0.1486 0.0999 0.4615; 0.4908 0.1716 0.4591; 0.1019 0.6316 0.4560; 0.4906 0.6526 0.4556; 0.2553 0.4143 0.4507; 0.8671 0.5038 0.4288; 0.9001 0.0138 0.4247; 0.3388 0.8561 0.4189; 0.0206 0.2879 0.4146; 0.5111 0.0182 0.4012; 0.4621 0.5093 0.3971; 0.9179 0.8169 0.3691; 0.7324 0.7045 0.3593; 0.4718 0.3098 0.3581; 0.8596 0.1876 0.3553; 0.3204 0.6857 0.3344; 0.1052 0.5189 0.3321; 0.3195 0.1900 0.3312; 0.2796 0.9685 0.3301; 0.8066 0.4384 0.3300; 0.8152 0.0165 0.3136", "Hf": "0.3160 0.1767 0.6426; 0.2746 0.6897 0.6397; 0.2766 0.4329 0.6391; 0.3412 0.9046 0.6366; 0.8056 0.9511 0.6326; 0.7762 0.6805 0.6320; 0.7922 0.4358 0.6301; 0.8191 0.1767 0.6271; 0.9678 0.7609 0.5136; 0.4552 0.2935 0.5106; 0.9851 0.5053 0.5096; 0.0186 0.0082 0.5085; 0.9903 0.2535 0.5053; 0.4701 0.7777 0.4987; 0.4781 0.0302 0.4942; 0.4422 0.5284 0.4903; 0.7011 0.3520 0.3783; 0.5804 0.8656 0.3757; 0.1368 0.3896 0.3721; 0.1804 0.1174 0.3684; 0.6255 0.5938 0.3682; 0.6235 0.1380 0.3677; 0.1035 0.6448 0.3657; 0.0585 0.9101 0.3593"}}, "run_times": ["a crystal's r²SCAN+rVV10 relaxation in VASP, with steps from PET-MAD, 6 runs (12 atoms): 264 to 519 s each on 8 vCPUs (AMD EPYC).", "a search of the faces with the learned potential PET-MAD, 5 runs (36 to 72 atoms): 164 to 1,084 s each on 16 vCPUs (AMD EPYC, Intel Xeon).", "a film's r²SCAN+rVV10 relaxation in VASP, with steps from PET-MAD, 11 runs (36 to 72 atoms): 386 to 1,018 s each on 16 vCPUs (AMD EPYC, Intel Xeon).", "relaxations with the learned potential PET-MAD, 4 runs (36 to 72 atoms): 28 to 85 s each on 8 vCPUs (AMD EPYC, Intel Xeon).", "a film's single points in VASP, in r²SCAN+rVV10, r²SCAN, PBEsol and the LDA, with Bader's charges by critic2, 2 runs (36 to 72 atoms): 451 to 1,084 s each on 16 vCPUs (AMD EPYC).", "a film's one-shot HSE06 single point in VASP, after one in r²SCAN+rVV10 (72 atoms): 776 s on 32 vCPUs (AMD EPYC).", "a film's HSE06 single point in VASP, after one in r²SCAN+rVV10, 2 runs (36 to 72 atoms): 2,577 to 4,310 s each on 32 vCPUs (Intel Xeon).", "a crystal's single points in VASP, in r²SCAN+rVV10, r²SCAN, PBEsol and the LDA, with Bader's charges by critic2, 3 runs (12 to 24 atoms): 207 to 483 s each on 8 vCPUs (AMD EPYC).", "a crystal's one-shot HSE06 single point in VASP, after one in r²SCAN+rVV10 (24 atoms): 348 s on 16 vCPUs (AMD EPYC).", "a crystal's HSE06 single point in VASP, after one in r²SCAN+rVV10, 4 runs (12 to 24 atoms): 583 to 3,459 s each on 32 vCPUs (AMD EPYC).", "a crystal's one-shot HSE06 single point in VASP, after one in r²SCAN+rVV10, 3 runs (12 atoms): 124 to 188 s each on 8 vCPUs (AMD EPYC).", "a crystal's r²SCAN+rVV10 relaxation in VASP, with steps from PET-MAD, 3 runs (12 to 24 atoms): 415 to 482 s each on 16 vCPUs (AMD EPYC).", "a crystal's single points in VASP, in r²SCAN+rVV10, r²SCAN, PBEsol and the LDA, with Bader's charges by critic2 (12 atoms): 176 s on 16 vCPUs (AMD EPYC).", "a film's one-shot HSE06 single point in VASP, after one in r²SCAN+rVV10 (36 atoms): 454 s on 16 vCPUs (AMD EPYC)."]}